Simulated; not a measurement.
{"formula": "Mn3W(PO4)6", "space_group": "R3", "property": "magnetic ground state among collinear orders", "method": {"name": "r²SCAN+U (U = 1.7 eV on Mn and 3 eV on W)", "program": "dft", "known_error": "On oxides and halides with a U in our tests, it told rightly whether a magnet has a net moment or is an antiferromagnet in 158 of 184, missed measured ordered moments by 0.3 μB on average, and gave an order to 10 of 11 that really have none. Its competing phases and elements may have used one too. Put on one zero, their energies agreed within 0.13 meV per atom in nine of ten, but about one magnetic run in fifty ended in another state."}, "notes": ["The moments are spins alone, and a site's is that within a sphere whose radius is about 0.4 of its atom's shortest bond.", "A label such as Mn1 counts that element's sites, in the structure's order.", "The values with spin–orbit coupling rest on a further run, with no atom moved and the spins started along c. All the others leave it out.", "In our tests on oxides, the gap in r²SCAN with a U missed measured ones by 0.5 eV on average, and was about as often too wide as too narrow."], "caution": "Some of these results are doubtful; see the notes after them.", "structure": {"cell": {"a": 8.169, "c": 21.619}, "sites": [["Mn", "3a", 0, 0, 0], ["Mn", "3a", 0, 0, 0.2124], ["Mn", "3a", 0, 0, 0.5078], ["W", "3a", 0, 0, 0.7193], ["P", "9b", 0.0037, 0.291, 0.6057], ["P", "9b", 0.0099, 0.7302, 0.1107], ["O", "9b", 0.0125, 0.817, 0.0485], ["O", "9b", 0.0267, 0.1933, 0.947], ["O", "9b", 0.0845, 0.2202, 0.2617], ["O", "9b", 0.0854, 0.218, 0.556], ["O", "9b", 0.1468, 0.4766, 0.3342], ["O", "9b", 0.1527, 0.6815, 0.436], ["O", "9b", 0.1999, 0.7469, 0.8292], ["O", "9b", 0.2034, 0.7558, 0.1234]], "relaxed_in": "r²SCAN+U (U = 1.7 eV on Mn and 3 eV on W)", "starting_structure": "a calculated one from the Alexandria database"}, "values": {"magnetic_order": "ferrimagnetic", "kind_of_order_is_decided_in_this_method": true, "net_moment_μB_per_formula_unit": 3.0, "magnetisation_T": 0.084, "site_moments_μB": {"Mn1": 2.53, "Mn2": -2.56, "Mn3": 2.63}, "with_spin_orbit": {"sizes_of_spin_moments_μB": {"Mn": 2.57}, "net_spin_moment_μB_per_formula_unit": 3.0}, "without_it_on_the_same_k_points": {"sizes_of_spin_moments_μB": {"Mn": 2.57}, "net_spin_moment_μB_per_formula_unit": 3.0}, "list_of_orders": [{"order": "the ground state's order (spins opposed in all of the Mn1–Mn2 pairs at 4.59 Å, all of the Mn2–Mn3 pairs at 4.79 Å and all of the Mn1–Mn2 pairs at 5.39 Å)", "energy_meV_per_magnetic_atom": -4.3}, {"order": "spins opposed in all of the Mn1–Mn2 pairs at 4.59 Å, 2/3 of the Mn2–Mn3 pairs at 4.79 Å and 1/3 of the Mn1–Mn2 pairs at 5.39 Å", "energy_meV_per_magnetic_atom": -2.0}, {"order": "spins opposed in all of the Mn1–Mn2 pairs at 4.59 Å, none of the Mn2–Mn3 pairs at 4.79 Å and none of the Mn1–Mn2 pairs at 5.39 Å", "energy_meV_per_magnetic_atom": -0.9}, {"order": "parallel spins", "energy_meV_per_magnetic_atom": 0}]}, "ground_state": {"method": "r²SCAN+U", "program": "dft", "energy_above_hull_meV_per_atom": 10}, "notes_on_the_results": {"notes": ["By their coarse meshes of k-points, the list's energies can be several meV off.", "Spins are opposed in all of the Mn1–Mn2 pairs at 4.59 Å and in all of the Mn2–Mn3 pairs at 4.79 Å.", "This is the lowest state found from 17 collinear starts. The list's distances and energies, per Mn, are from rougher runs with fewer k-points, on the structure relaxed from parallel spins. With the full k-points, and relaxed only where that promised a gain, this state lies 4.3 meV per Mn below parallel spins. Relaxing this order promised next to no gain, so its structure is the one to which the parallel start relaxed. The list leaves out further states, from −0.9 up."]}}